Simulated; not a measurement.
{"material": "amorphous SiO₂/largely crystalline HfO₂ with an oxide layer of 50% Dy and 50% Y", "family": "dipole layers between amorphous silica and largely crystalline hafnia", "design": {"dopant": "Dy", "codopant": "Y", "share": 50}, "added_cations_1e14_per_cm2": {"Dy": 3.63, "Y": 3.63}, "method": "Learned potentials made this structure. NEP89 quenched the two films, and PET-MAD relaxed them, and then, with every mass set to 25 u, melted the middle of the stack at 5000 K, held it at 3200 K for 4.5 ps, cooled it to 1400 K in 9 ps and then to 100 K, and relaxed it. r²SCAN in our DFT code at 500 eV (PAW, Γ point, dipole correction) then relaxed it for up to 12 steps, towards 0.12 eV/Å. Atoms tagged 0 stayed where the potentials put them, and those tagged 2 moved as one body. The undoped stacks' and crystalline oxides' values were calculated beforehand in our DFT code, with the same PAW files. A threshold shift is the vacuum step of a blank, which is the same stack with a layer of HfO₂, less this stack's. The learned potential is poor for open 4f shells, so it melted Y in place of Dy, and only the DFT relaxation tells the two apart. There Dy is trivalent, with its 4f electrons held in the core, so their levels are left out of the gap.", "check_against_measurements": "This method missed its check: for six elements, differences between mean shifts were 0.32 V off, where 0.25 was allowed and predicting no change gives 0.44. That supports a large change's direction, and not its size. The other quantities are unchecked. Measured with Dy alone, in other stacks: about −0.25 V from a 1 nm cap, of which an unknown share reached the interface (Van Elshocht et al., Journal of Vacuum Science and Technology B 27, 209, 2009). Measured with Y alone, in other stacks: −0.14 V for 0.1 nm of its oxide, and −0.22 V for 0.7 nm (Zheng et al., IEEE Transactions on Electron Devices, 2022).", "limits": "There is no silicon channel, gate metal or fixed charge, and the layer was put at the interface by hand. The potentials have no explicit long-range electrostatics. PET-MAD's energies favour large dipoles more than r²SCAN's do, so it probably exaggerates differences between layers. The slab's free faces can set its gap. The melt's height is fixed by an assumed volume for each oxide, which the added thickness mostly repeats.", "note": "This is one small glass. Its step scatters from glass to glass by 0.6 to 1.2 V, depending on the layer, so only the mean of many is a prediction. A state's shares are as our DFT code divides it among the atoms, and another division would give other shares.", "caution": "Some of these results are doubtful; see the notes after them.", "zero_of_the_shifts": "The blank only adds HfO₂ to HfO₂, which should shift nothing, yet its vacuum step lies 0.26 ± 0.05 V from that of the stack with no layer, for an unknown cause. So the zero of these shifts is unsure by about that much, and those from the blank were mostly more negative than the measured ones.", "threshold_shift_of_all_cells_V": {"mean": -0.301, "standard_error": 0.07, "cells": 128, "mean_from_the_stack_with_no_layer": -0.036}, "r2SCAN": {"vacuum_step_hafnia_less_silica_eV": -1.176, "slab_gap_eV": 3.761, "highest_filled_state_shares": {"O": 0.94, "Si": 0.01, "Hf": 0.01, "Y": 0.01, "Dy": 0.02}, "lowest_empty_state_shares": {"O": 0.39, "Si": 0.0, "Hf": 0.61, "Y": 0.0, "Dy": 0.0}, "threshold_shift_V": -0.189, "largest_force_left_eV_per_angstrom": 0.105, "dopants": {"Dy": {"effective_coordination_number": 5.57, "oxygen_bond_angstrom": 2.269, "share_of_its_oxygens_on_Si": 0.36, "share_of_its_oxygens_on_Hf": 0.59}, "Y": {"effective_coordination_number": 5.33, "oxygen_bond_angstrom": 2.294, "share_of_its_oxygens_on_Si": 0.52, "share_of_its_oxygens_on_Hf": 0.48}}, "Si_O_Si_bridges": 41, "oxygens_on_one_Si": 14, "O_O_bonds": 0}, "structure_from_the_learned_potentials": {"cell_angstrom": [10.5, 10.5, 29.0], "elements": "O O O O O Si Si O Si Si Si Si O O O O O O Si O O O Si O Si Si O Si Si O O O O O O Si O O O O Si O O O O Si Si Si O O O Si Si Si O O O O O O O Si O O O Si O O Si Si O O Hf O O O Hf Hf O O O O Hf O O Hf O O Hf O Hf O O O Hf O O O O O Hf Hf O O O O O O O Hf O O O O O O O Hf Hf Hf Hf O O O O O Hf O O Hf Hf O O Hf Hf O O Hf Hf O Hf Hf O O Y O Y Dy O O O O O O Y Y O Dy O Dy O Dy O O", "tags": "00011101110100101100001110110011101000110001010010101100001001111000111112211211212111211122221112222112222221121112112221112222221211211211122111111111111111111111", "positions_angstrom": [[0.65, 7.372, 8.624], [7.923, 1.244, 8.853], [8.606, 9.774, 5.84], [2.014, 5.504, 13.512], [2.76, 8.619, 11.965], [7.379, 7.072, 9.993], [7.054, 9.508, 6.283], [1.894, 5.466, 10.964], [7.887, 2.872, 9.196], [6.019, 4.364, 10.927], [3.577, 5.791, 7.215], [4.02, 8.77, 12.996], [9.646, 9.429, 8.148], [1.666, 3.479, 5.288], [8.879, 7.765, 10.187], [0.365, 2.667, 7.386], [4.998, 3.476, 17.087], [5.995, 5.314, 15.3], [6.63, 6.561, 7.018], [2.725, 1.775, 6.91], [2.504, 6.864, 6.616], [7.392, 6.573, 8.463], [4.367, 10.06, 15.714], [3.494, 9.635, 14.314], [9.776, 3.065, 11.661], [6.426, 0.661, 8.59], [5.698, 0.302, 9.984], [1.591, 9.7, 11.709], [10.016, 9.482, 6.58], [9.395, 3.806, 5.515], [8.84, 3.369, 10.372], [10.428, 4.422, 12.195], [5.11, 9.801, 12.302], [0.58, 0.2, 6.397], [7.568, 10.182, 11.828], [1.262, 1.297, 7.399], [8.175, 3.65, 7.828], [7.003, 2.709, 5.589], [6.396, 3.32, 9.738], [2.531, 3.019, 9.908], [0.353, 3.848, 6.24], [1.536, 0.612, 8.828], [5.041, 6.431, 7.307], [4.399, 4.804, 10.729], [3.737, 4.37, 6.469], [4.696, 4.708, 16.043], [5.783, 1.675, 5.898], [3.136, 2.977, 5.904], [0.098, 7.053, 12.403], [4.432, 2.27, 5.171], [2.391, 0.543, 11.197], [7.929, 3.869, 6.242], [2.898, 4.636, 10.041], [1.705, 1.616, 10.199], [6.676, 9.743, 7.856], [6.801, 7.912, 6.113], [5.627, 1.62, 7.533], [6.175, 0.134, 5.456], [6.337, 8.235, 10.43], [0.434, 5.36, 6.856], [0.163, 8.031, 6.163], [10.172, 8.446, 9.372], [0.445, 9.223, 10.593], [5.977, 3.82, 12.424], [3.62, 5.821, 16.609], [0.928, 6.899, 7.069], [2.892, 5.455, 8.646], [7.207, 5.324, 6.131], [6.211, 9.714, 11.103], [0.936, 5.713, 12.298], [6.936, 5.743, 10.828], [9.741, 4.526, 15.413], [0.19, 2.089, 18.159], [1.675, 10.393, 21.816], [10.42, 7.998, 23.826], [6.962, 6.117, 20.249], [5.157, 5.012, 19.7], [3.422, 1.31, 22.299], [9.027, 8.522, 19.07], [6.669, 9.086, 19.693], [6.924, 10.44, 23.771], [10.295, 1.253, 16.305], [10.42, 6.558, 22.302], [1.496, 8.521, 18.572], [3.751, 4.015, 14.887], [8.441, 10.341, 19.649], [5.171, 7.673, 22.012], [7.056, 7.851, 16.768], [10.386, 7.325, 18.131], [8.651, 6.057, 17.995], [5.172, 9.146, 23.401], [8.683, 5.144, 21.817], [3.422, 10.441, 23.772], [8.669, 7.67, 22.015], [3.475, 2.21, 17.988], [1.523, 6.04, 17.905], [7.471, 2.393, 15.578], [6.918, 7.999, 23.829], [5.171, 2.424, 22.009], [6.923, 5.189, 23.771], [5.172, 3.896, 23.4], [1.963, 10.091, 19.699], [5.25, 6.603, 18.452], [10.425, 5.19, 23.776], [3.422, 5.191, 23.774], [3.423, 8.001, 23.827], [8.683, 10.393, 21.817], [1.674, 5.143, 21.817], [10.424, 10.438, 23.774], [9.471, 2.63, 14.928], [7.922, 0.445, 17.813], [8.672, 2.422, 22.014], [3.314, 6.302, 20.091], [0.028, 6.231, 20.128], [3.454, 1.094, 20.15], [1.671, 7.671, 22.016], [9.927, 8.04, 16.394], [1.684, 4.994, 19.66], [3.42, 6.561, 22.301], [6.919, 6.56, 22.302], [1.672, 9.146, 23.402], [1.756, 3.182, 17.297], [6.596, 3.75, 19.099], [10.362, 0.7, 19.838], [5.177, 10.397, 21.816], [10.424, 2.749, 23.824], [8.672, 9.145, 23.401], [6.92, 2.75, 23.825], [1.675, 2.421, 22.012], [1.674, 3.895, 23.401], [7.16, 7.432, 18.656], [3.424, 2.749, 23.826], [3.747, 9.062, 19.491], [5.209, 10.45, 19.738], [6.921, 1.312, 22.301], [1.892, 0.836, 18.188], [8.83, 2.926, 18.032], [8.675, 3.895, 23.401], [3.382, 7.411, 18.028], [6.936, 1.12, 20.248], [6.942, 2.305, 17.551], [10.423, 1.308, 22.3], [5.173, 5.146, 21.815], [5.25, 1.139, 18.122], [8.068, 6.247, 15.577], [3.487, 0.921, 16.08], [1.62, 4.575, 15.505], [8.234, 9.51, 15.988], [0.302, 3.54, 19.629], [4.022, 8.85, 16.763], [8.224, 7.894, 14.255], [8.711, 0.214, 14.253], [4.641, 7.356, 13.298], [8.889, 2.498, 12.911], [6.951, 1.117, 13.615], [4.349, 5.273, 13.227], [0.984, 2.61, 14.432], [1.535, 0.656, 14.961], [3.483, 3.78, 19.37], [8.704, 4.548, 19.619], [0.341, 2.023, 10.976], [9.294, 8.843, 12.746], [0.783, 10.016, 13.076], [5.906, 10.368, 15.275]]}, "structure_after_r2SCAN": {"cell_angstrom": [10.5, 10.5, 29.0], "elements": "O O O O O Si Si O Si Si Si Si O O O O O O Si O O O Si O Si Si O Si Si O O O O O O Si O O O O Si O O O O Si Si Si O O O Si Si Si O O O O O O O Si O O O Si O O Si Si O O Hf O O O Hf Hf O O O O Hf O O Hf O O Hf O Hf O O O Hf O O O O O Hf Hf O O O O O O O Hf O O O O O O O Hf Hf Hf Hf O O O O O Hf O O Hf Hf O O Hf Hf O O Hf Hf O Hf Hf O O Y O Y Dy O O O O O O Y Y O Dy O Dy O Dy O O", "tags": "00011101110100101100001110110011101000110001010010101100001001111000111112211211212111211122221112222112222221121112112221112222221211211211122111111111111111111111", "positions_angstrom": [[0.65, 7.372, 8.624], [7.923, 1.244, 8.853], [8.606, 9.774, 5.84], [2.098, 5.196, 13.554], [2.898, 8.482, 11.745], [7.404, 7.031, 9.988], [7.054, 9.508, 6.283], [1.923, 5.226, 10.987], [7.927, 2.859, 9.196], [6.071, 4.351, 10.884], [3.577, 5.791, 7.215], [4.135, 8.487, 12.809], [9.646, 9.429, 8.148], [1.666, 3.479, 5.288], [8.905, 7.734, 10.196], [0.365, 2.667, 7.386], [5.128, 2.877, 16.999], [6.105, 4.738, 15.156], [6.63, 6.561, 7.018], [2.725, 1.775, 6.91], [2.504, 6.864, 6.616], [7.392, 6.573, 8.463], [4.537, 9.465, 15.61], [3.61, 9.161, 14.221], [9.825, 2.925, 11.67], [6.426, 0.661, 8.59], [5.714, 0.274, 9.987], [1.71, 9.571, 11.624], [10.016, 9.482, 6.58], [9.395, 3.806, 5.515], [8.906, 3.291, 10.376], [10.414, 4.278, 12.301], [5.212, 9.639, 12.277], [0.58, 0.2, 6.397], [7.657, 9.994, 11.712], [1.262, 1.297, 7.399], [8.175, 3.65, 7.828], [7.003, 2.709, 5.589], [6.44, 3.311, 9.699], [2.66, 2.927, 9.841], [0.353, 3.848, 6.24], [1.536, 0.612, 8.828], [5.041, 6.431, 7.307], [4.463, 4.765, 10.662], [3.737, 4.37, 6.469], [4.842, 4.046, 15.886], [5.783, 1.675, 5.898], [3.136, 2.977, 5.904], [0.308, 6.894, 12.376], [4.432, 2.27, 5.171], [2.471, 0.452, 11.16], [7.929, 3.869, 6.242], [2.969, 4.554, 10.003], [1.798, 1.564, 10.19], [6.676, 9.743, 7.856], [6.801, 7.912, 6.113], [5.627, 1.62, 7.533], [6.175, 0.134, 5.456], [6.307, 8.165, 10.319], [0.434, 5.36, 6.856], [0.163, 8.031, 6.163], [10.174, 8.436, 9.355], [0.489, 9.171, 10.562], [6.053, 3.77, 12.356], [3.766, 5.207, 16.388], [0.928, 6.899, 7.069], [2.892, 5.455, 8.646], [7.207, 5.324, 6.131], [6.261, 9.623, 11.021], [1.03, 5.49, 12.345], [7.028, 5.699, 10.82], [9.885, 3.953, 15.356], [0.354, 1.347, 18.018], [1.846, 9.568, 21.581], [10.59, 7.173, 23.591], [7.126, 5.353, 20.016], [5.329, 4.256, 19.461], [3.593, 0.485, 22.065], [9.201, 7.759, 18.829], [6.841, 8.322, 19.439], [7.095, 9.615, 23.536], [10.466, 0.625, 16.124], [10.591, 5.733, 22.068], [1.643, 7.745, 18.333], [3.881, 3.392, 14.725], [8.614, 9.551, 19.436], [5.342, 6.848, 21.778], [7.207, 7.191, 16.543], [10.52, 6.531, 17.888], [8.779, 5.311, 17.764], [5.343, 8.321, 23.166], [8.854, 4.319, 21.582], [3.592, 9.615, 23.538], [8.839, 6.845, 21.78], [3.642, 1.468, 17.871], [1.633, 5.24, 17.645], [7.589, 1.85, 15.476], [7.089, 7.174, 23.594], [5.342, 1.599, 21.774], [7.094, 4.364, 23.537], [5.343, 3.07, 23.165], [2.106, 9.317, 19.459], [5.41, 5.865, 18.233], [10.595, 4.364, 23.541], [3.593, 4.366, 23.539], [3.593, 7.175, 23.592], [8.854, 9.568, 21.582], [1.845, 4.318, 21.582], [10.595, 9.613, 23.539], [9.624, 2.078, 14.826], [8.144, -0.255, 17.626], [8.843, 1.596, 21.779], [3.457, 5.54, 19.838], [0.188, 5.442, 19.882], [3.608, 0.311, 19.906], [1.842, 6.846, 21.781], [10.016, 7.229, 16.15], [1.85, 4.192, 19.41], [3.591, 5.736, 22.067], [7.09, 5.735, 22.068], [1.843, 8.32, 23.167], [1.922, 2.49, 17.216], [6.788, 2.979, 18.957], [10.551, -0.091, 19.643], [5.347, 9.572, 21.581], [10.594, 1.924, 23.589], [8.843, 8.319, 23.167], [7.091, 1.925, 23.59], [1.845, 1.596, 21.778], [1.845, 3.07, 23.166], [7.314, 6.667, 18.401], [3.595, 1.924, 23.591], [3.895, 8.292, 19.3], [5.379, 9.667, 19.514], [7.092, 0.486, 22.066], [2.047, 0.064, 17.943], [9.02, 2.203, 17.86], [8.846, 3.07, 23.166], [3.536, 6.711, 17.838], [7.102, 0.324, 20.023], [7.124, 1.596, 17.426], [10.594, 0.483, 22.065], [5.344, 4.321, 21.58], [5.439, 0.431, 17.954], [8.254, 5.684, 15.271], [3.731, 0.368, 15.981], [1.756, 4.027, 15.44], [8.411, 8.849, 15.806], [0.454, 2.756, 19.504], [4.19, 8.233, 16.618], [8.332, 7.44, 14.014], [8.827, -0.263, 14.144], [4.767, 7.063, 12.997], [8.986, 2.177, 12.852], [7.014, 0.616, 13.62], [4.441, 4.986, 13.266], [1.118, 2.135, 14.329], [1.76, 0.214, 14.892], [3.654, 3.017, 19.264], [8.885, 3.824, 19.404], [0.456, 1.986, 10.967], [9.415, 8.588, 12.611], [0.942, 9.757, 13.028], [6.077, 9.764, 15.191]]}, "notes_on_the_results": {"known_limit": "Where our DFT code holds a lanthanide's 4f shell in the core, it uses pslibrary's PAW files with an added f projector. That projector was set by agreement with VASP, so a repeat in VASP isn't wholly independent. "}, "run_times": ["melt and quench of 2 cells with the learned potential PET-MAD, 64 runs (164 atoms): 2,441 to 5,552 s each on 4 vCPUs (AMD EPYC, Intel Xeon).", "r²SCAN relaxation in our DFT code, 128 runs (164 atoms): 108 to 2,228 s each on 16 vCPUs (AMD EPYC, Intel Xeon).", "HSE06 single point in our DFT code, 4 runs (164 atoms): 458 to 1,429 s each on 16 vCPUs (AMD EPYC, Intel Xeon)."]}